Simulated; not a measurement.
{"formula": "K3Ta2AsSe11", "space_group": "Cc", "property": "a calculation that gave no result", "of": "the gap's shift by zero-point motion and by warming, and its slope", "method": {"name": "the gap with temperature, starting from the crystal as relaxed in r²SCAN+rVV10", "program": "Our DFT code for the ground state", "settings": {"functional": "PBEsol"}, "in_general": "Second-order perturbation theory (Allen, Heine and Cardona, non-adiabatic) shifts the ground state's band edges by PBEsol's or r²SCAN's harmonic phonons, corrected for long polar waves. Thermal expansion comes from a learned potential, which relaxes the crystal itself, and its effect from the ground state's method. Anharmonicity, spin–orbit coupling and excitons are omitted. PBE's zero-point shifts mostly lie within 25% of measured ones (Miglio and others, 2020), and slopes are usually too gentle. A run that names no functional takes r²SCAN where the tool allows that for the crystal, and otherwise PBEsol. In our tests on 15 crystals, r²SCAN's zero-point shifts were 40% over measured ones at the median. PBEsol's shifts are ABINIT's or Quantum ESPRESSO 7.5's, with our own pseudopotentials. r²SCAN's are VASP's, from displaced supercells. Our scripts join the sums and work out α, the expansion, supercells' force constants and, outside ABINIT, the longest waves."}, "notes": ["Its times may leave out other runs that it had begun."], "structure": {"cell": {"a": 14.902, "b": 12.882, "c": 9.946, "beta": 100.61}, "sites": [["K", "4a", 0, 0.0674, 0], ["K", "4a", 0.1174, 0.417, 0.7547], ["K", "4a", 0.2431, 0.0751, 0.6626], ["Ta", "4a", 0.1988, 0.2286, 0.2728], ["Ta", "4a", 0.3832, 0.2921, 0.0878], ["As", "4a", 0.4604, 0.1495, 0.8173], ["Se", "4a", 0.0372, 0.1703, 0.6742], ["Se", "4a", 0.087, 0.3117, 0.0724], ["Se", "4a", 0.1174, 0.3497, 0.4268], ["Se", "4a", 0.1271, 0.076, 0.3299], ["Se", "4a", 0.2031, 0.2019, 0.0127], ["Se", "4a", 0.2986, 0.4656, 0.0264], ["Se", "4a", 0.3078, 0.4062, 0.2521], ["Se", "4a", 0.332, 0.248, 0.4838], ["Se", "4a", 0.3683, 0.1554, 0.2945], ["Se", "4a", 0.3915, 0.3159, 0.8284], ["Se", "4a", 0.395, 0.0922, 0.0123]], "relaxed_in": "r²SCAN+rVV10", "starting_structure": "a measured one from the Crystallography Open Database"}, "notes_on_the_results": {"notes": ["On the meshes that this cell's shape and symmetry call for, the gap with temperature could outlast the 20 hours that a run is given here."]}}